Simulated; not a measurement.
{"formula": "CaNi2O3(O2)", "space_group": "Pmmn", "property": "refractive index and optical absorption", "method": {"name": "r²SCAN+U by independent particles, moved to HSE06's gap, without excitons, local fields, phonons or spin–orbit coupling", "program": "dft", "known_error": "We have no test on magnets, and in our tests on 54 other crystals with direct gaps over 1.2 eV, it missed the refractive index measured below the gap by 3% on average."}, "notes": ["Local fields, which are strong in an O–O pair, would lower the index most along its bond, and can halve the birefringence.", "HSE06 can hold up moments and open a false gap in a compound that is really a metal, as many with one d electron or a mixed valence are.", "The onsets share the error of HSE06's gap. In our tests on 44 magnetic insulators of 3d metals, HSE06 missed the measured gap, mostly an edge of absorption, by 0.7 eV on average, and was usually too wide.", "The remaining notes are on the crystal's structure and ground state.", "In our tests on oxides, the gap in r²SCAN with a U missed measured ones by 0.5 eV on average, and was about as often too wide as too narrow.", "r²SCAN+U can choose the wrong magnetic order, or give one to a crystal that really has none."], "caution": "Some of these results are doubtful; see the notes after them.", "structure": {"origin_choice": 2, "cell": {"a": 3.633, "b": 10.41, "c": 5.435}, "sites": [["Ca", "2a", 0.25, 0.25, 0.058], ["Ni", "4e", 0.25, 0.6002, 0.5136], ["O", "2b", 0.25, 0.75, 0.6814], ["O", "4e", 0.25, 0.068, 0.3955], ["O", "4e", 0.25, 0.6792, 0.1884]], "relaxed_in": "r²SCAN+U (U = 2.4 eV on Ni)", "starting_structure": "a calculated one from the Alexandria database"}, "values": {"refractive_index_at_long_wavelengths": 2.35, "electronic_permittivity": 5.62, "refractive_index_at_589_nm": 2.77, "refractive_index_at_589_nm_by_polarisation": {"along a": 3.5, "along b": 2.7, "along c": 2.1}, "birefringence_at_long_wavelengths": 0.794, "birefringence_at_589_nm": 1.377, "abbe_number": null, "onset_of_direct_absorption_at_1_per_μm_eV": 1.9, "onset_above_band_gap_eV": 0.06, "onset_of_direct_absorption_at_10_per_μm_eV": 2.04, "direct_absorption_at_589_nm_per_μm": 15, "efficiency_of_an_ideal_solar_cell_0.5_μm_thick_by_direct_absorption_percent": 24.1}, "ground_state": {"method": "r²SCAN+U", "program": "dft", "energy_above_hull_meV_per_atom": 124, "magnetic_order": "antiferromagnetic"}, "notes_on_the_results": {"notes": ["Every transition is moved up by 1.45 eV, which makes the least direct gap 1.84 eV, as in HSE06. That is also its band gap.", "The transition across r²SCAN+U's least direct gap is forbidden or nearly so: its Kane energy 2|p|²/m is under 0.01 eV. The first transition at that point whose mean Kane energy is 1 eV or more lies 1.88 eV higher.", "Some polarisation reaches 1 per μm at 1.89 eV, and at 2.47 eV all of them do, a spread of 0.58 eV. By axis, it is first reached at 1.89 eV along a, 2.43 eV along b and 2.47 eV along c.", "Up to 9 eV, the mean ε₂, smoothed, has 6 peaks, of which the lowest in energy and the most prominent are 3.4 at 2.1 eV, 6.0 at 2.9 eV, 6.4 at 4.0 eV and 3.5 at 5.8 eV.", "Light of 589 nm lies above the direct gap, so the index there is the real part of a complex one, which we haven't tested and which can change fast with the wavelength. The mean index rises by 0.0644 from 656 to 486 nm, for an Abbe number of 27.0, which doesn't count, since the crystal absorbs at or near those wavelengths.", "The mean indices, the absorption, its onsets and the efficiency are from n and k averaged over the three principal polarisations, whose permittivities are the eigenvalues of the complex tensor. The electronic permittivity is the mean of those eigenvalues in the static limit, and so needn't be the mean index squared. At 589 nm the three polarisations have indices of 2.10, 2.70 and 3.50, and coefficients 4πk/λ of 0.51, 0.05 and 45 per μm. Where the polarisations differ much, a real film or powder can be far from their mean, depending on its grains' size and orientation.", "Sunlight (AM1.5G) offers 18.5 mA/cm² above the band gap of 1.84 eV, of which a film 500 nm thick on a mirror, with no reflection at its front, absorbs 17.0. With only the radiative loss of a perfect absorber with that gap, a film's efficiency would be 24.1%. That is as uncertain as the absorption near the edge.", "The shift exceeds the gap that it corrects, so the strength of the absorption near the edge is uncertain. Where that absorption is strong, the index is uncertain too, even at long wavelengths. In a magnet one shift for all transitions is crude, and those within an ion's own shell, which colour many such crystals, are missing.", "The order of its spins splits polarisations that the given structure makes alike, so the spread of the onsets is unsure, and the birefringence may owe something to that order."]}, "run_times": {"this_property": ["HSE06 single point (32 atoms, 18 k-points, spin-polarised): 7.3 min on 16 vCPUs (AMD EPYC).", "r²SCAN+U single point with independent-particle optics, 2 runs (32 atoms, 240 k-points, spin-polarised): 96 s (1 k-point for the optics, 97 empty bands) and 66 min (151 empty bands) on 16 vCPUs (AMD EPYC).", "Together these used 20 vCPU-hours."]}}